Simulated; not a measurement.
{"formula": "ScFe4Ge6", "space_group": "Fmm2", "property": "a calculation that gave no result", "of": {"calculation": "small strains"}, "method": {"name": "small strains, for the crystal as relaxed in r²SCAN", "program": "The DFT code for the ground state"}, "notes": ["The remaining notes are on the crystal's structure and ground state.", "r²SCAN puts the magnetic metals Cr, Fe and Co too low in energy beside many of their compounds, so one that has been made can seem unstable, most of all where that element is among its competing phases.", "r²SCAN can give a metal moments that are too large, or that the real one lacks, and can choose the wrong order."], "structure": {"cell": {"a": 8.651, "b": 8.685, "c": 8.725}, "sites": [["Sc", "4a", 0, 0, 0], ["Fe", "8c", 0, 0.1653, 0.3967], ["Fe", "8d", 0.1662, 0, 0.5632], ["Ge", "8b", 0.25, 0.25, 0.4809], ["Ge", "8c", 0, 0.1753, 0.6907], ["Ge", "8d", 0.1864, 0, 0.2787]], "relaxed_in": "r²SCAN", "starting_structure": "a calculated one from the Alexandria database"}, "ground_state": {"method": "r²SCAN", "program": "dft", "energy_above_hull_meV_per_atom": 141, "magnetic_order": "antiferromagnetic"}, "notes_on_the_results": {"notes": ["A strained cell's electrons did not reach self-consistency.", "The remaining notes are on the crystal's structure and ground state.", "The crystal's relaxation began in space group I-42m with 11 atoms in the primitive cell, and didn't keep that symmetry."]}, "run_times": {"this_calculation": ["r²SCAN relaxation in a fixed cell for the elastic constants, 2 runs (22 atoms, 567 k-points, spin-polarised): 75 min (12 steps) and 2.2 h (13 steps) on 16 vCPUs.", "r²SCAN relaxation in a fixed cell for the elastic constants, 5 runs (22 atoms, 567 k-points, spin-polarised): from 3.6 min (9 steps) to 6.6 min (6 steps) on 16 vCPUs (AMD EPYC), summing to 22 min.", "r²SCAN single point for the elastic constants (22 atoms, 567 k-points, spin-polarised): 82 s on 16 vCPUs (AMD EPYC).", "r²SCAN relaxation in a fixed cell for the elastic constants, with its SCF unconverged, 4 runs (22 atoms, 567 k-points, spin-polarised, 4 steps): 51 to 65 min each on 16 vCPUs, summing to 3.8 h.", "Together these used 123 vCPU-hours."]}}